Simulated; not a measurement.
{"formula": "Cs3NaTh2S6", "space_group": "C2/m", "property": "Bader charges", "method": {"name": "r²SCAN+rVV10, with Bader's analysis of the density", "program": "our DFT code", "known_error": "In our tests on over 100 crystals, our DFT code's and VASP's mean charges of an element differed by 0.01 e in the median, and by about 0.3 e at most, in perchlorates, where our DFT code's match a calculation with all the electrons."}, "notes": ["A Bader charge is not an oxidation state: in a salt it's usually smaller, and in an alloy it also counts how the atoms share the space.", "Our own script averages the atoms' charges, and gives any maximum of the density on a bond between two like atoms of a non-metal or metalloid to those atoms.", "The values leave out spin–orbit coupling.", "The remaining notes are on the crystal's structure and ground state.", "The gap in r²SCAN+rVV10 is typically 20 to 30% too narrow, by our tests."], "structure": {"cell": {"a": 7.321, "b": 12.69, "c": 8.373, "beta": 106.66}, "sites": [["Cs", "2a", 0, 0, 0], ["Cs", "4g", 0, 0.3442, 0], ["Na", "2d", 0, 0.5, 0.5], ["Th", "4h", 0, 0.1673, 0.5], ["S", "4i", 0.2068, 0, 0.6841], ["S", "8j", 0.2425, 0.3207, 0.6911]], "relaxed_in": "r²SCAN+rVV10", "starting_structure": "a calculated one from the Alexandria database"}, "values": {"mean_charges_e": {"Cs": 0.79, "Na": 0.87, "Th": 2.38, "S": -1.33}, "mean_basin_volumes_Å3": {"Cs": 36.8, "Na": 10.1, "Th": 21.2, "S": 34.9}}, "ground_state": {"method": "r²SCAN+rVV10", "program": "our DFT code", "energy_above_hull_meV_per_atom": 0, "magnetic_order": "none"}, "run_times": {"this_property": ["Our DFT code, r²SCAN+rVV10 single point with Bader charges (12 atoms, 100 k-points): 20 s on 16 vCPUs (Intel Xeon)."]}}